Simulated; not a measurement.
{"formula": "CsGaH", "space_group": "C2/m", "property": "relaxed structure and formation energy", "method": {"name": "r²SCAN+rVV10", "program": "dft", "known_error": "On layered crystals in our tests, it missed measured formation enthalpies by 0.08 eV per atom and volumes by 1.9% on average. Its competing phases and elements may have used any of our builds. Put on one zero, their energies agreed within 0.13 meV per atom in nine of ten, but about one magnetic run in fifty ended in another state."}, "notes": ["A learned potential took the relaxation's first steps, and DFT finished it. No distortion of lower symmetry was looked for, except any that an order of spins or orbitals brings, so the crystal may be unstable against one.", "The hull is built from a list of measured and predicted phases of these elements, in the same method. Most of those were relaxed by a learned potential and then loosely by DFT, which in a few left the potential's cell as it was.", "The formation energy leaves out zero-point energy, which matters with so much hydrogen.", "The formation energy is relative to bcc Cs, α-Ga and H₂ molecules.", "Our list of phases has no other structure of this formula, so none was compared."], "caution": "Some of these results are doubtful; see the notes after them.", "structure": {"cell": {"a": 12.893, "b": 4.437, "c": 6.594, "beta": 120.6}, "sites": [["Cs", "4i", 0.0856, 0, 0.3487], ["Ga", "4i", 0.2917, 0, 0.0478], ["H", "4i", 0.4096, 0, 0.3153]], "relaxed_in": "r²SCAN+rVV10", "before_relaxation": {"source": "a calculated one from the Alexandria database", "space_group": "C2/m", "cell": {"a": 13.141, "b": 4.519, "c": 6.695, "beta": 120.18}, "sites": [["Cs", "4i", 0.0854, 0, 0.3485], ["Ga", "4i", 0.2923, 0, 0.0437], ["H", "4i", 0.41, 0, 0.3087]]}}, "values": {"formation_energy_eV_per_atom": -0.248, "energy_above_hull_meV_per_atom": 56, "cohesive_energy_eV_per_atom": 2.3, "band_gap_eV": 0.0, "states_at_fermi_level_per_eV_per_atom": 0.06, "unenhanced_sommerfeld_coefficient_mJ_per_K2_per_mol_of_atoms": 0.13, "density_g_per_cm3": 4.17, "volume_Å3_per_atom": 27.06, "magnetic_order": "none", "dimensions_of_bonding": 2, "is_polar": false, "nearest_neighbours_Å": {"Ga–H": 1.64, "Cs–H": 3.1}, "neighbours": {"Cs": "4 H (2 at 3.10 and 2 at 3.11 Å), 2 Cs at 3.65 and 3.96 Å and 7 Ga at 3.95 to 4.19 Å", "Ga": "1 H at 1.64 Å, 2 Ga at 2.41 Å (Ga–Ga–Ga 135°) and 7 Cs at 3.95 to 4.19 Å", "H": "1 Ga at 1.64 Å and 4 Cs (2 at 3.10 and 2 at 3.11 Å) [distorted HGaCs₄ square pyramid]"}, "lowest_mixture_of_other_formulas": [{"formula": "CsGaH2", "space_group": "Pnma", "share_of_atoms": 0.533, "formation_energy_eV_per_atom": -0.339, "structure_is_by_analogy": true}, {"formula": "Cs2Ga3", "space_group": "I4/mmm", "share_of_atoms": 0.333, "formation_energy_eV_per_atom": -0.25, "structure_is_by_analogy": true}, {"formula": "CsH", "space_group": "Pm-3m", "share_of_atoms": 0.133, "formation_energy_eV_per_atom": -0.3, "structure_is_from": "the Materials Project"}], "energy_above_that_mixture_meV_per_atom": 56}, "notes_on_the_results": {"notes": ["The states at the Fermi level are averaged over about 0.1 eV. Its bands overlap so little that this average may be what gives it most of them, so they and the Sommerfeld coefficient are only rough.", "The strongest bonds, judged by their lengths, form layers, and the shortest contact between those is Cs–Cs at 3.96 Å.", "The CsH in the mixture lies 7 meV per atom below a measured form, which is in space group Fm-3m (COD 9008622).", "No moments survive from a start with parallel spins.", "It has no gap, as the valence and conduction bands overlap, by at least 0.19 eV.", "Its bands, in r²SCAN+rVV10, touch or overlap only slightly, and that functional can close a real gap."]}, "run_times": {"relaxation_and_ground_state": ["The learned potential PET-MAD, first guess at the structure, which DFT may not use (6 atoms): 12 s on 4 vCPUs (AMD EPYC).", "r²SCAN+rVV10 single point, 3 runs (6 atoms): from 10 s (60 k-points, spin-polarised) to 17 s (192 k-points, spin-polarised, light settings) on 4 vCPUs (Intel Xeon), summing to 38 s.", "r²SCAN+rVV10 single point (6 atoms, 640 k-points): 7 s on 16 vCPUs (Intel Xeon).", "r²SCAN+rVV10 relaxation, 2 runs (6 atoms): 5 s (120 k-points, 7 steps) and 7 s (240 k-points, 2 steps) on 16 vCPUs.", "r²SCAN+rVV10 single point with band energies, 2 runs (6 atoms, 270 k-points): 8 s (bands at 368 k-points) and 17 s (bands at 1,335 k-points) on 16 vCPUs (Intel Xeon).", "r²SCAN+rVV10 single point with band energies, 2 runs (6 atoms, 270 k-points): 14 s (bands at 30 k-points) and 15 s (bands at 45 k-points) on 4 vCPUs (Intel Xeon).", "Together these used 17 vCPU-minutes."]}}